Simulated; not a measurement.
{"material": "amorphous SiO₂/largely crystalline HfO₂ with an oxide layer of 50% Al and 50% Tm", "family": "dipole layers between amorphous silica and largely crystalline hafnia", "design": {"dopant": "Tm", "codopant": "Al", "share": 50}, "added_cations_1e14_per_cm2": {"Al": 3.63, "Tm": 3.63}, "method": "Learned potentials made this structure. NEP89 quenched the two films, and PET-MAD relaxed them, and then, with every mass set to 25 u, melted the middle of the stack at 5000 K, held it at 3200 K for 4.5 ps, cooled it to 1400 K in 9 ps and then to 100 K, and relaxed it. r²SCAN in our DFT code at 500 eV (PAW, Γ point, dipole correction) then relaxed it for up to 12 steps, towards 0.12 eV/Å. Atoms tagged 0 stayed where the potentials put them, and those tagged 2 moved as one body. The undoped stacks' and crystalline oxides' values were calculated beforehand in our DFT code, with the same PAW files. A threshold shift is the vacuum step of a blank, which is the same stack with a layer of HfO₂, less this stack's. The learned potential is poor for open 4f shells, so it melted Lu in place of Tm, and only the DFT relaxation tells the two apart. There Tm is trivalent, with its 4f electrons held in the core, so their levels are left out of the gap.", "check_against_measurements": "This method missed its check: for six elements, differences between mean shifts were 0.32 V off, where 0.25 was allowed and predicting no change gives 0.44. That supports a large change's direction, and not its size. The other quantities are unchecked. Measured with Al alone, in other stacks: +40 mV for each 10¹⁴/cm² (Suarez-Segovia et al., IEEE Electron Device Letters), and +0.12 V for 0.56 nm of its oxide (Zheng et al., IEEE Transactions on Electron Devices, 2022). No measured shift was compared for Tm.", "limits": "There is no silicon channel, gate metal or fixed charge, and the layer was put at the interface by hand. The potentials have no explicit long-range electrostatics. PET-MAD's energies favour large dipoles more than r²SCAN's do, so it probably exaggerates differences between layers. The slab's free faces can set its gap. The melt's height is fixed by an assumed volume for each oxide, which the added thickness mostly repeats.", "note": "This is one small glass. Its step scatters from glass to glass by 0.6 to 1.2 V, depending on the layer, so only the mean of many is a prediction. A state's shares are as our DFT code divides it among the atoms, and another division would give other shares.", "caution": "Some of these results are doubtful; see the notes after them.", "zero_of_the_shifts": "The blank only adds HfO₂ to HfO₂, which should shift nothing, yet its vacuum step lies 0.26 ± 0.05 V from that of the stack with no layer, for an unknown cause. So the zero of these shifts is unsure by about that much, and those from the blank were mostly more negative than the measured ones. This layer's mean shift is negative from the blank and positive from the stack with no layer, so the calculation doesn't show which way it moves a threshold.", "threshold_shift_of_all_cells_V": {"mean": -0.088, "standard_error": 0.086, "cells": 127, "mean_from_the_stack_with_no_layer": 0.173}, "r2SCAN": {"vacuum_step_hafnia_less_silica_eV": -1.224, "slab_gap_eV": 4.161, "highest_filled_state_shares": {"O": 0.95, "Si": 0.0, "Hf": 0.04, "Al": 0.0, "Tm": 0.0}, "lowest_empty_state_shares": {"O": 0.42, "Si": 0.0, "Hf": 0.55, "Al": 0.01, "Tm": 0.03}, "threshold_shift_V": -0.671, "largest_force_left_eV_per_angstrom": 0.063, "dopants": {"Al": {"effective_coordination_number": 4.35, "oxygen_bond_angstrom": 1.805, "share_of_its_oxygens_on_Si": 0.33, "share_of_its_oxygens_on_Hf": 0.53}, "Tm": {"effective_coordination_number": 4.97, "oxygen_bond_angstrom": 2.204, "share_of_its_oxygens_on_Si": 0.45, "share_of_its_oxygens_on_Hf": 0.5}}, "Si_O_Si_bridges": 42, "oxygens_on_one_Si": 12, "O_O_bonds": 0}, "structure_from_the_learned_potentials": {"cell_angstrom": [10.5, 10.5, 29.0], "elements": "O O O O Si Si O Si Si Si Si O O Si O O O O Si O O O Si O O O Si Si O Si Si Si Si O O O O Si O O O Si O Si O O O O Si O O O O O O Si Si O Si O O O O O Si O O O O Si O O Hf O O O O O O O O O O O O O O Hf O Hf O Hf O O Hf O O O O O Hf Hf O Hf O O O O O Hf O Hf Hf Hf O Hf O Hf O Hf O O O O O O Hf Hf Hf O Hf O O O Hf Hf Hf O O O O Hf Hf O O O O O Al Al Tm O Tm O Al Tm O O O Tm O O Al O", "tags": "11100110101111110100100100100100010101110111101110000011010011101010010111211112112221122211221212112121222222211222121212121112221211212112111211111111111111111111", "positions_angstrom": [[1.635, 3.022, 10.502], [0.301, 4.461, 13.52], [2.746, 6.553, 15.632], [1.158, 9.436, 7.429], [10.282, 9.322, 8.235], [4.676, 5.745, 12.702], [2.432, 0.169, 14.875], [3.871, 9.848, 6.743], [1.879, 1.736, 14.433], [7.702, 5.45, 6.694], [3.782, 0.24, 9.614], [5.052, 3.942, 15.896], [1.432, 5.524, 11.309], [7.942, 9.15, 13.241], [2.001, 8.576, 17.165], [8.277, 0.739, 10.638], [6.388, 6.367, 6.495], [0.167, 0.991, 11.5], [8.786, 3.986, 9.087], [4.925, 8.612, 6.573], [10.239, 4.518, 9.497], [4.45, 1.598, 9.064], [5.206, 7.167, 7.256], [6.614, 9.59, 12.432], [5.641, 7.363, 8.821], [8.546, 9.056, 5.655], [2.634, 7.002, 14.072], [4.771, 2.083, 7.551], [7.656, 3.997, 5.96], [1.264, 4.54, 10.05], [1.164, 9.407, 5.817], [3.706, 4.853, 8.151], [9.131, 0.048, 6.058], [4.91, 4.945, 9.289], [3.899, 6.18, 7.216], [7.972, 3.361, 10.376], [9.299, 10.493, 7.688], [7.759, 2.106, 11.405], [4.479, 0.382, 13.232], [4.716, 6.62, 11.328], [9.624, 7.906, 7.774], [9.599, 10.382, 11.035], [8.36, 3.572, 16.465], [5.551, 0.167, 11.958], [4.827, 10.079, 10.659], [0.422, 7.996, 5.409], [2.483, 0.567, 10.503], [7.076, 6.06, 10.771], [5.649, 6.234, 10.032], [3.931, 3.467, 7.319], [6.352, 2.299, 7.419], [4.395, 0.877, 6.508], [0.125, 0.099, 5.351], [2.744, 9.601, 5.558], [3.887, 4.588, 18.076], [1.607, 1.65, 11.319], [9.46, 7.758, 6.139], [9.681, 6.356, 11.931], [7.792, 2.586, 6.765], [8.871, 6.288, 5.918], [8.438, 2.356, 12.811], [6.154, 1.679, 11.791], [5.348, 6.442, 14.043], [8.246, 1.367, 5.776], [3.809, 9.878, 14.397], [8.867, 2.793, 7.976], [2.148, 1.887, 12.836], [2.251, 5.004, 8.85], [7.91, 5.144, 8.3], [0.484, 5.776, 12.632], [3.472, 9.816, 8.331], [10.263, 9.492, 9.845], [9.207, 2.586, 18.377], [0.38, 2.465, 19.572], [1.454, 9.512, 23.646], [5.854, 5.946, 20.111], [4.325, 1.773, 17.46], [7.935, 9.857, 14.688], [4.375, 7.511, 18.412], [6.697, 6.014, 23.649], [2.667, 9.69, 20.033], [3.287, 8.469, 13.809], [1.769, 7.761, 21.829], [9.512, 9.517, 23.596], [9.508, 6.021, 23.603], [9.57, 6.009, 16.133], [1.774, 3.507, 17.342], [5.549, 0.764, 23.217], [4.299, 4.271, 21.636], [8.141, 6.017, 22.127], [5.548, 2.159, 19.774], [2.293, 7.806, 19.046], [4.299, 0.764, 21.631], [7.024, 4.266, 21.833], [5.935, 7.813, 19.643], [7.023, 0.765, 21.833], [2.561, 5.969, 20.03], [4.255, 6.024, 23.594], [7.882, 7.159, 18.748], [8.159, 2.262, 19.971], [5.553, 4.265, 23.22], [0.74, 0.424, 19.796], [7.023, 7.766, 21.835], [5.078, 4.144, 19.623], [1.772, 0.764, 21.829], [9.551, 0.765, 21.643], [9.511, 2.515, 23.598], [6.698, 9.516, 23.649], [1.769, 4.268, 21.823], [2.887, 9.513, 22.113], [4.256, 9.516, 23.586], [6.911, 0.679, 19.376], [6.683, 0.1, 16.01], [0.306, 0.763, 23.224], [9.55, 4.268, 21.644], [5.548, 7.765, 23.221], [7.276, 9.629, 17.649], [0.307, 4.264, 23.224], [10.015, 8.68, 16.606], [0.304, 7.762, 23.227], [0.308, 8.937, 19.379], [1.453, 6.01, 23.647], [7.964, 9.544, 20.063], [1.454, 2.517, 23.64], [6.486, 1.942, 15.193], [3.0, 2.748, 19.971], [8.263, 5.484, 17.525], [2.889, 6.015, 22.116], [8.139, 9.516, 22.125], [4.256, 2.516, 23.585], [1.452, 4.281, 19.064], [6.697, 2.515, 23.644], [1.961, 0.723, 18.259], [9.784, 0.518, 18.185], [8.141, 2.515, 22.123], [9.014, 8.841, 18.391], [2.888, 2.517, 22.111], [0.426, 1.718, 15.103], [9.734, 4.524, 18.627], [9.551, 7.762, 21.643], [1.105, 6.314, 18.102], [0.743, 7.043, 16.332], [3.844, 0.971, 19.232], [4.298, 7.764, 21.633], [6.797, 6.376, 16.273], [7.769, 7.539, 13.423], [7.236, 1.594, 17.565], [5.136, 4.233, 12.574], [7.02, 6.358, 14.557], [3.473, 3.196, 16.804], [9.211, 3.467, 14.367], [9.232, 9.448, 12.316], [0.913, 10.399, 16.634], [7.803, 5.055, 13.666], [8.043, 6.096, 12.199], [4.953, 2.745, 13.942], [3.037, 2.686, 15.055], [5.299, 9.962, 19.447], [3.124, 5.8, 13.159], [4.676, 6.052, 16.652], [1.019, 6.997, 13.762], [6.602, 4.246, 18.135], [6.544, 3.073, 16.687], [4.932, 9.749, 15.531]]}, "structure_after_r2SCAN": {"cell_angstrom": [10.5, 10.5, 29.0], "elements": "O O O O Si Si O Si Si Si Si O O Si O O O O Si O O O Si O O O Si Si O Si Si Si Si O O O O Si O O O Si O Si O O O O Si O O O O O O Si Si O Si O O O O O Si O O O O Si O O Hf O O O O O O O O O O O O O O Hf O Hf O Hf O O Hf O O O O O Hf Hf O Hf O O O O O Hf O Hf Hf Hf O Hf O Hf O Hf O O O O O O Hf Hf Hf O Hf O O O Hf Hf Hf O O O O Hf Hf O O O O O Al Al Tm O Tm O Al Tm O O O Tm O O Al O", "tags": "11100110101111110100100100100100010101110111101110000011010011101010010111211112112221122211221212112121222222211222121212121112221211212112111211111111111111111111", "positions_angstrom": [[1.608, 2.97, 10.361], [0.346, 4.464, 13.435], [2.711, 6.568, 15.488], [1.158, 9.436, 7.429], [10.282, 9.322, 8.235], [4.693, 5.795, 12.624], [2.403, 0.211, 14.7], [3.871, 9.848, 6.743], [1.877, 1.788, 14.294], [7.702, 5.45, 6.694], [3.805, 0.227, 9.599], [5.073, 3.981, 15.675], [1.46, 5.486, 11.252], [7.962, 9.133, 13.178], [1.936, 8.594, 16.911], [8.313, 0.731, 10.571], [6.388, 6.367, 6.495], [0.195, 0.982, 11.488], [8.786, 3.986, 9.087], [4.925, 8.612, 6.573], [10.232, 4.524, 9.476], [4.45, 1.598, 9.064], [5.206, 7.167, 7.256], [6.642, 9.574, 12.361], [5.641, 7.363, 8.821], [8.546, 9.056, 5.655], [2.614, 7.022, 13.939], [4.771, 2.083, 7.551], [7.656, 3.997, 5.96], [1.257, 4.511, 10.003], [1.164, 9.407, 5.817], [3.706, 4.853, 8.151], [9.131, 0.048, 6.058], [4.901, 4.946, 9.29], [3.899, 6.18, 7.216], [7.973, 3.364, 10.364], [9.299, 10.493, 7.688], [7.779, 2.081, 11.351], [4.468, 0.375, 13.102], [4.735, 6.712, 11.282], [9.624, 7.906, 7.774], [9.627, 10.382, 11.01], [8.323, 3.538, 16.298], [5.582, 0.146, 11.882], [4.886, 10.041, 10.581], [0.422, 7.996, 5.409], [2.513, 0.528, 10.497], [7.079, 6.046, 10.713], [5.647, 6.239, 10.009], [3.931, 3.467, 7.319], [6.352, 2.299, 7.419], [4.395, 0.877, 6.508], [0.125, 0.099, 5.351], [2.744, 9.601, 5.558], [3.909, 4.638, 17.831], [1.622, 1.64, 11.238], [9.46, 7.758, 6.139], [9.694, 6.331, 11.814], [7.792, 2.586, 6.765], [8.871, 6.288, 5.918], [8.476, 2.308, 12.746], [6.174, 1.663, 11.716], [5.364, 6.466, 13.975], [8.246, 1.367, 5.776], [3.765, 9.889, 14.251], [8.867, 2.793, 7.976], [2.199, 1.981, 12.715], [2.251, 5.004, 8.85], [7.91, 5.144, 8.3], [0.487, 5.768, 12.534], [3.472, 9.816, 8.331], [10.293, 9.48, 9.84], [9.167, 2.584, 18.142], [0.342, 2.48, 19.314], [1.408, 9.553, 23.379], [5.819, 5.997, 19.84], [4.35, 1.838, 17.232], [7.933, 9.851, 14.612], [4.336, 7.573, 18.169], [6.651, 6.055, 23.382], [2.628, 9.731, 19.766], [3.242, 8.49, 13.644], [1.723, 7.803, 21.562], [9.466, 9.558, 23.329], [9.462, 6.062, 23.336], [9.515, 5.94, 15.902], [1.764, 3.6, 17.126], [5.503, 0.805, 22.95], [4.253, 4.312, 21.369], [8.095, 6.058, 21.86], [5.506, 2.197, 19.568], [2.248, 7.846, 18.78], [4.253, 0.805, 21.364], [6.979, 4.307, 21.566], [5.897, 7.872, 19.399], [6.978, 0.806, 21.566], [2.528, 5.999, 19.766], [4.209, 6.065, 23.327], [7.916, 7.136, 18.594], [8.122, 2.303, 19.735], [5.507, 4.307, 22.953], [0.719, 0.464, 19.54], [6.977, 7.807, 21.568], [5.053, 4.186, 19.387], [1.726, 0.805, 21.562], [9.505, 0.806, 21.376], [9.465, 2.556, 23.33], [6.652, 9.557, 23.382], [1.724, 4.309, 21.556], [2.841, 9.554, 21.846], [4.21, 9.558, 23.319], [6.859, 0.72, 19.197], [6.614, 0.089, 15.865], [0.26, 0.805, 22.957], [9.504, 4.309, 21.377], [5.503, 7.806, 22.954], [7.192, 9.558, 17.462], [0.261, 4.306, 22.957], [9.937, 8.644, 16.397], [0.258, 7.804, 22.96], [0.283, 8.982, 19.123], [1.407, 6.051, 23.38], [7.924, 9.574, 19.826], [1.408, 2.558, 23.373], [6.434, 1.912, 15.011], [2.951, 2.769, 19.713], [8.226, 5.478, 17.365], [2.844, 6.056, 21.848], [8.093, 9.557, 21.858], [4.21, 2.557, 23.318], [1.364, 4.335, 18.841], [6.652, 2.556, 23.377], [1.93, 0.762, 17.985], [9.738, 0.53, 17.941], [8.095, 2.556, 21.856], [8.967, 8.832, 18.185], [2.842, 2.558, 21.844], [0.408, 1.758, 14.927], [9.721, 4.53, 18.411], [9.506, 7.803, 21.376], [1.004, 6.363, 17.898], [0.657, 7.025, 16.106], [3.803, 1.01, 18.977], [4.252, 7.805, 21.366], [6.803, 6.426, 16.153], [7.804, 7.522, 13.331], [7.185, 1.566, 17.368], [5.162, 4.296, 12.421], [7.055, 6.347, 14.455], [3.465, 3.266, 16.614], [9.243, 3.47, 14.282], [9.267, 9.448, 12.287], [0.828, 10.39, 16.41], [7.809, 5.039, 13.555], [8.063, 6.077, 12.109], [4.929, 2.769, 13.758], [3.026, 2.727, 14.917], [5.251, 10.004, 19.23], [3.139, 5.817, 13.06], [4.67, 6.113, 16.425], [0.998, 7.007, 13.632], [6.605, 4.226, 17.938], [6.49, 3.049, 16.492], [4.87, 9.72, 15.393]]}, "notes_on_the_results": {"known_limit": "Where our DFT code holds a lanthanide's 4f shell in the core, it uses pslibrary's PAW files with an added f projector. That projector was set by agreement with VASP, so a repeat in VASP isn't wholly independent. "}, "run_times": ["melt and quench of 2 cells with the learned potential PET-MAD, 64 runs (164 atoms): 3,037 to 5,929 s each on 4 vCPUs (AMD EPYC, Intel Xeon).", "r²SCAN relaxation in our DFT code, 127 runs (164 atoms): 94 to 840 s each on 16 vCPUs (AMD EPYC, Intel Xeon).", "HSE06 single point in our DFT code, 4 runs (164 atoms): 530 to 1,198 s each on 16 vCPUs (AMD EPYC, Intel Xeon)."]}